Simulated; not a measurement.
{"formula": "SrV4O10", "space_group": "P-1", "property": "magnetic ground state among collinear orders", "method": {"name": "r²SCAN+U (U = 1 eV on V)", "program": "dft", "known_error": "On oxides and halides with a U in our tests, it told rightly whether a magnet has a net moment or is an antiferromagnet in 158 of 184, missed measured ordered moments by 0.3 μB on average, and gave an order to 10 of 11 that really have none."}, "notes": ["The moments are spins alone, and a site's is that within a sphere whose radius is about 0.4 of its atom's shortest bond.", "A label such as V1 counts that element's sites, in the structure's order.", "A U can give moments to a compound with one d electron that really has none, as it does the metal SrVO₃, and VO₂, whose ions really pair."], "caution": "Some of these results are doubtful; see the notes after them.", "values": {"magnetic_order": "ferromagnetic", "kind_of_order_is_decided_in_this_method": false, "net_moment_μB_per_formula_unit": 2.0, "magnetisation_T": 0.12, "site_moments_μB": {"V1": 0.14, "V2": 0.66, "V3": 0.12, "V4": 0.66, "O1": -0.08, "O3": -0.05, "O4": -0.05, "O8": -0.08}, "list_of_orders": [{"order": "spins opposed in none of the V2–V4 pairs at 2.99 Å, none of the V2–V2 pairs at 3.33 Å, none of the V4–V4 pairs at 3.45 Å and all of the V2–V2 pairs at 6.21 Å", "energy_meV_per_magnetic_atom": 0.0}, {"order": "parallel spins", "energy_meV_per_magnetic_atom": 0}, {"order": "spins opposed in none of the V2–V4 pairs at 2.99 Å, none of the V2–V2 pairs at 3.33 Å, all of the V4–V4 pairs at 3.45 Å and none of the V2–V2 pairs at 6.21 Å", "energy_meV_per_magnetic_atom": 0.7}, {"order": "spins opposed in all of the V2–V4 pairs at 2.99 Å, none of the V2–V2 pairs at 3.33 Å, none of the V4–V4 pairs at 3.45 Å and all of the V2–V2 pairs at 6.21 Å", "energy_meV_per_magnetic_atom": 2.6}]}, "structure": {"cell": {"a": 6.156, "b": 7.34, "c": 8.948, "alpha": 89.87, "beta": 87.73, "gamma": 72.61}, "sites": [["Sr", "2i", 0.1813, 0.2065, 0.0157], ["V", "2i", 0.1188, 0.9655, 0.661], ["V", "2i", 0.1334, 0.471, 0.6604], ["V", "2i", 0.4579, 0.3808, 0.3394], ["V", "2i", 0.4737, 0.8871, 0.336], ["O", "2i", 0.0751, 0.4939, 0.8424], ["O", "2i", 0.0836, 0.9643, 0.8448], ["O", "2i", 0.1563, 0.9655, 0.397], ["O", "2i", 0.1743, 0.4531, 0.4094], ["O", "2i", 0.198, 0.1935, 0.646], ["O", "2i", 0.2044, 0.7052, 0.6292], ["O", "2i", 0.4344, 0.3631, 0.1625], ["O", "2i", 0.4506, 0.9186, 0.1544], ["O", "2i", 0.4697, 0.8777, 0.6019], ["O", "2i", 0.4703, 0.3875, 0.6326]], "relaxed_in": "r²SCAN+U (U = 1 eV on V)", "starting_structure": "a calculated one from the Materials Project"}, "ground_state": {"method": "r²SCAN+U", "program": "dft", "energy_above_hull_meV_per_atom": 0}, "notes_on_the_results": {"notes": ["By their coarse meshes of k-points, the list's energies can be several meV off.", "The magnetic order is undecided, since the lowest states are too close to rank with confidence. The values are for one of them.", "This is the lowest state found from 36 collinear starts. The list's distances and energies, per magnetic atom, are from rougher runs with fewer k-points, on the structure relaxed from parallel spins. In the rougher runs, an opposed order at +2.8 meV per magnetic atom has a gap in r²SCAN+U that is 0.22 eV wider than parallel spins'. The list leaves out further states, from +0.7 up. The atoms that count as magnetic here are half of the V.", "The electrons with a U may settle in several states, and this is the lowest that a search found in this cell."]}}